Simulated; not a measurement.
{"formula": "Ca3HgCl8", "space_group": "R-3m", "property": "refractive index and optical absorption", "method": {"name": "r²SCAN+rVV10 by independent particles, moved to HSE06's gap, without excitons, local fields, phonons or spin–orbit coupling", "program": "dft", "known_error": "In our tests on 54 crystals with direct gaps over 1.2 eV, it missed the refractive index measured below the gap by 3% on average, while Abbe numbers were about a quarter too high, and absorption near the edge was often only half the measured."}, "notes": ["Local fields would lower the index and the absorption most for light polarised perpendicular to its layers. In our tests on four layered semiconductors, that index less the one within the layers was 0.2 to 0.6 too high, so a large birefringence may be half the real one, and a small one many times too small or of the wrong sign. If p, d or f levels of Hg form a band edge, spin–orbit coupling mixes them, which can brighten a weak or forbidden transition, though not one that parity forbids, and can shrink the spread between polarisations.", "The onsets share the error of HSE06's gap. In our tests on 150 semiconductors to which it gave 1 to 4 eV, HSE06 missed the measured gap by 0.3 eV on average, and was up to about 1 eV too narrow in ionic ones.", "The remaining notes are on the crystal's structure and ground state.", "The gap of a halide in r²SCAN+rVV10 is typically 25 to 35% too narrow, by our tests."], "values": {"refractive_index_at_long_wavelengths": 1.76, "electronic_permittivity": 3.11, "refractive_index_at_589_nm": 1.8, "refractive_index_at_589_nm_by_polarisation": {"across c": 1.81, "along c": 1.76}, "birefringence_at_long_wavelengths": 0.049, "birefringence_at_589_nm": 0.052, "abbe_number": 31, "onset_of_direct_absorption_at_1_per_μm_eV": 4.14, "onset_above_band_gap_eV": 0.49, "onset_of_direct_absorption_at_10_per_μm_eV": 4.91, "direct_absorption_at_589_nm_per_μm": 0, "efficiency_of_an_ideal_solar_cell_0.5_μm_thick_by_direct_absorption_percent": 0.0}, "structure": {"cell": {"a": 8.09, "c": 17.065}, "sites": [["Ca", "9d", 0.5, 0, 0.5], ["Hg", "3b", 0, 0, 0.5], ["Cl", "6c", 0, 0, 0.2482], ["Cl", "18h", 0.1642, 0.8358, 0.5832]], "relaxed_in": "r²SCAN+rVV10", "starting_structure": "a calculated one from the Alexandria database"}, "ground_state": {"method": "r²SCAN+rVV10", "program": "dft", "energy_above_hull_meV_per_atom": 40, "magnetic_order": "none"}, "notes_on_the_results": {"notes": ["Every transition is moved up by 0.88 eV, which makes the least direct gap 3.66 eV, as in HSE06. That is also its band gap, to within 0.02 eV.", "The transition across r²SCAN+rVV10's least direct gap, at Γ, is forbidden or nearly so: its Kane energy 2|p|²/m is under 0.01 eV. The first transition at that point whose mean Kane energy is 1 eV or more lies 0.76 eV higher.", "Direct absorption that is under 1 per μm, but can still matter in a thick piece, begins at the least direct gap of 3.66 eV.", "Some polarisation reaches 1 per μm at 3.96 eV, and at 4.41 eV all of them do, a spread of 0.45 eV. By axis, it is first reached at 4.41 eV across c and 3.96 eV along c.", "Up to 11 eV, the mean ε₂, smoothed by 0.1 eV, has peaks of 1.3 at 5.5 eV, 1.5 at 6.5 eV and 5.7 at 9.9 eV.", "The remaining notes are on the crystal's structure and ground state.", "The crystal's relaxation began in space group C2/m with 12 atoms in the primitive cell, and ended within 0.03 Å of the higher symmetry of space group R-3m."]}, "run_times": {"this_property": ["HSE06 single point with band energies (12 atoms, 3×3×3 k-mesh, bands at 3 k-points): 23 s on 16 vCPUs (Intel Xeon).", "r²SCAN+rVV10 single point with independent-particle optics (12 atoms, 4×4×4 k-mesh, 127 bands, k·p interpolation between the k-points): 76 s on 4 vCPUs (Intel Xeon).", "r²SCAN+rVV10 single point with independent-particle optics (12 atoms, 4×4×4 k-mesh, 1 k-point for the optics, 41 empty bands): 33 s on 4 vCPUs (Intel Xeon).", "Together these used 13 vCPU-minutes."]}}